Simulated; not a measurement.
{"formula": "Sr2MgSb2", "space_group": "Cmc2_1", "property": "lattice thermal conductivity", "of": {"temperature_K": 600}, "method": {"name": "the phonons' Boltzmann equation with three-phonon, four-phonon and isotope scattering, and wave-like tunnelling between branches, on forces from r²SCAN+rVV10", "program": "The DFT code, phono3py 4.13 and FourPhonon 1.3, with our own scripts for the force constants", "known_error": "In our test of r²SCAN near 300 K on 44 crystals that are bonded in three dimensions, it lay typically 13% above single crystals' measured values and 50% above polycrystals', and one in ten was off by a factor of 2."}, "notes": ["The crystal is taken as perfectly ordered, and any mixing of its elements on one kind of site, as in a solid solution, would usually lower the conductivity, and greatly if their masses differ widely.", "The conductivity is a mean over directions, for the perfect lattice as it is at 0 K, whether or not that survives to this temperature.", "The force constants were fitted to the forces in 142 randomly displaced supercells, with Born charges found by perturbation theory with r²SCAN.", "The strongest bonds set the cubic forces' share, which says little of a loosely held atom.", "The carriers' medians are weighted by the heat that each mode carries, and that of the free path needn't be the product of the other two. These medians follow whichever modes still carry the heat, so more scattering can raise them.", "Branches are counted from the lowest at each wavevector.", "The phonons' mesh has 810 wavevectors, and a listed mode's share of the heat is that of all its equivalent wavevectors together. The modes nearest Γ also stand for the longer waves that the mesh misses, so their shares, and those of the lowest frequencies, depend on the mesh.", "Tunnelling between branches is in the conductivity, and is left out of the shares of the heat and of the medians.", "An element's sites are numbered in the order in which the structure lists them.", "Wavevectors q are in the reciprocal axes of the conventional cell. After ≡ comes the shortest equivalent one.", "The values leave out spin–orbit coupling.", "The remaining notes are on the crystal's structure and ground state.", "Without spin–orbit coupling, a narrow gap in r²SCAN+rVV10 of a compound of Sb, Te, Hg or Tl can be too wide as well as too narrow.", "With spin–orbit coupling a gap in r²SCAN+rVV10 is usually too narrow, so it needn't be nearer the real one than the gap without."], "values": {"conductivity_W_per_m_K": 1.1, "conductivity_by_axis_W_per_m_K": {"a": 1.3, "b": 0.82, "c": 1.0}, "isotopically_pure_conductivity_W_per_m_K": 1.1, "conductivity_in_100_nm_grains_W_per_m_K": 0.87, "conductivity_by_axis_within_one_100_nm_grain_W_per_m_K": {"a": 1.1, "b": 0.66, "c": 0.86}, "frequency_below_which_heat_is_carried_in_100_nm_grains_cm-1": {"50%": 43, "90%": 93}, "percent_of_heat_by_the_lowest_three_branches_in_100_nm_grains": 65, "lattice_thermal_diffusivity_mm2_per_s": 0.86, "isochoric_heat_capacity_MJ_per_m3_K": 1.22, "heat_carriers": {"median_free_path_nm": 11, "median_speed_km_per_s": 1.8, "median_lifetime_ps": 5.3, "percent_of_heat_capacity_that_carries_half_the_heat": 1.4}, "frequency_below_which_heat_is_carried_cm-1": {"50%": 36, "90%": 89}, "percent_of_heat_by_frequency_cm-1": {"0 to 20": 19, "20 to 40": 35, "40 to 60": 19, "60 to 80": 12, "80 to 100": 8, "100 to 120": 3, "over 120": 3}, "percent_of_heat_by_branch": {"1": 25, "2": 21, "3": 25, "4": 5, "5": 4, "6": 4, "7 to 30": 17}, "modes_that_carry_the_most_heat": [{"branch": 3, "at": "q = (1/15, 0, 0)", "equivalent_wavevectors": 2, "frequency_cm-1": 20, "speed_km_per_s": 4.2, "lifetime_ps": 34, "percent_of_heat": 3.2}, {"branch": 3, "at": "q = (0, 1/3, 1/9)", "equivalent_wavevectors": 4, "frequency_cm-1": 28, "speed_km_per_s": 3.4, "lifetime_ps": 18, "percent_of_heat": 2.3}, {"branch": 2, "at": "q = (1/15, 1/3, 1/9)", "equivalent_wavevectors": 8, "frequency_cm-1": 20, "speed_km_per_s": 2.2, "lifetime_ps": 24, "percent_of_heat": 2.2}, {"branch": 3, "at": "q = (0, 0, 1/9)", "equivalent_wavevectors": 2, "frequency_cm-1": 14, "speed_km_per_s": 2.8, "lifetime_ps": 51, "percent_of_heat": 2.1}, {"branch": 3, "at": "q = (0, 1/3, 0)", "equivalent_wavevectors": 2, "frequency_cm-1": 23, "speed_km_per_s": 3.6, "lifetime_ps": 20, "percent_of_heat": 2.0}, {"branch": 1, "at": "q = (1/15, 0, 1/9)", "equivalent_wavevectors": 4, "frequency_cm-1": 12, "speed_km_per_s": 1.8, "lifetime_ps": 65, "percent_of_heat": 2.0}, {"branch": 3, "at": "q = (1/15, 0, 1/9)", "equivalent_wavevectors": 4, "frequency_cm-1": 27, "speed_km_per_s": 4.0, "lifetime_ps": 13, "percent_of_heat": 2.0}, {"branch": 3, "at": "q = (1/15, 1/3, 1/9)", "equivalent_wavevectors": 8, "frequency_cm-1": 36, "speed_km_per_s": 3.8, "lifetime_ps": 5.7, "percent_of_heat": 1.6}], "heat_capacity_weighted_anharmonic_linewidth_percent_of_frequency": 3.5, "cubic_forces_at_classical_thermal_displacements_percent_of_harmonic": 26, "four_phonon_percent_of_heat_carrying_phonons_scattering": 11, "tunnelling_percent_of_conductivity": 13}, "structure": {"cell": {"a": 4.766, "b": 17.834, "c": 7.938}, "sites": [["Sr", "4a", 0, 0.0293, 0], ["Sr", "4a", 0, 0.2027, 0.3264], ["Mg", "4a", 0, 0.4051, 0.1545], ["Sb", "4a", 0, 0.1713, 0.7423], ["Sb", "4a", 0, 0.4364, 0.7891]], "relaxed_in": "r²SCAN+rVV10", "starting_structure": "a calculated one, made by putting other elements into a structure from the Materials Project or the Crystallography Open Database and relaxing it with the learned potential PET-OMat"}, "ground_state": {"method": "r²SCAN+rVV10", "program": "dft", "energy_above_hull_meV_per_atom": 0, "magnetic_order": "none"}, "notes_on_the_results": {"notes": ["The conductivity would be 13% higher without four-phonon scattering, and 1% lower in the relaxation-time approximation.", "Our own correction for the longest sound waves, which phono3py's mesh samples poorly, gives 10% of the conductivity.", "The grains' walls are taken to scatter every phonon. The conductivity in grains includes 0.14 W/(m K) of tunnelling, which was calculated again with the walls' scattering added to the modes' widths. The values by axis within one grain include tunnelling.", "Tunnelling isn't calculated again for the mean values without four-phonon scattering and with one isotope of each element, but is held at 0.14 W/(m K).", "By the fitted force constants, the lowest optical mode at Γ is 61 cm⁻¹, moving the atoms mostly along b, with 67% of its kinetic energy on Sb (34% on Sb1 and 33% on Sb2) and 31% on Sr (18% on Sr2 and 13% on Sr1); and the lowest mode of the waves that double the cell, at q = (1, 0, 1/2) ≡ (0, 1, 1/2), is 24 cm⁻¹, with 49% of its kinetic energy on Sr (36% on Sr2 and 13% on Sr1) and 48% on Sb (37% on Sb1 and 11% on Sb2). Under 40 cm⁻¹ the fit can be off by tens of cm⁻¹, and can hide a weak instability. A mode can be low because its atoms are heavy, so these shares needn't show which atom is held most loosely.", "A separate calculation of its harmonic spectrum, by frozen waves, found no imaginary mode at its own wavevectors."]}, "run_times": {"this_property": ["Drawing of randomly displaced supercells: 2 s on 4 vCPUs (AMD EPYC).", "r²SCAN+rVV10 single point, 146 runs: from 7 s (40 atoms, 4 k-points) to 27 s (50 atoms, 8 k-points) on 16 vCPUs, summing to 31 min.", "r²SCAN DFPT permittivity and Born charges with their ground state (10 atoms, 80 k-points, 270-point k-mesh for the density and further k-points of its own for the field's response): 58 s on 16 vCPUs (AMD EPYC).", "phono3py and FourPhonon, phonon Boltzmann transport with three-phonon scattering and randomly sampled four-phonon processes, after a fit of force constants to given forces (10 atoms, 810 three-phonon q-points): 4.1 min on 16 vCPUs (AMD EPYC).", "Together these used 9.8 vCPU-hours."]}}